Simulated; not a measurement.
{"what": "The passage of one Pb atom through monolayer h-BN with a single N vacancy.", "series": ["Metals through monolayer h-BN with a single N vacancy (the metal changes)", "Pb through openings in monolayer h-BN (the opening changes)"], "method": "Plane-wave PAW DFT in our DFT code, with a smooth cutoff about 510 eV, Gaussian smearing of 0.01 eV, a dipole correction and a search for lower electronic states at each minimum and top. Structures, and every value that names no other method, are from r²SCAN+rVV10 on Γ alone, at its own lattice constant. The values of HSE06+rVV10, rev-vdW-DF2, RPBE are single points at those structures, and not their own minima or saddles. HSE06's rVV10 has our DFT code's own fitted damping. RPBE has no dispersion. The periodic cell is neutral, with one guest, and the sheet free-standing, with no substrate, metal film or field. Energies are static, with no zero-point or thermal terms, and with collinear spin and no spin–orbit coupling.", "search": "The learned potential PET-MAD-S 1.6 proposed the structures: it dropped the atom on up to ten spots of each face (or of one, where they're alike) and put it at 16 random places in the sheet, all within 2.3 Å of the defect's middle, and relaxed 15 ways through, of which 3 had their minima relaxed in DFT. The minima and tops given here were then relaxed in r²SCAN+rVV10, with every atom free and the cell fixed, the tops by a climbing elastic band. The atom was also dropped into the widest channel in r²SCAN+rVV10 itself. The path is the lowest over all those hops, which may be joined through copies by symmetry. Hops that looked far lower than the highest weren't climbed. No path was tried on which the atom stays behind in place of one of the sheet's, so a lower route may exist.", "lab_check": "The barriers are unchecked, as we found no measured one for a metal's passage through a known opening. Against related measurements, mostly on supported sheets or bulk crystals, r²SCAN+rVV10 missed two of our marks. Taking a top under the free atom's energy plus 0.3 eV as passable, it gave 4 of 5 reported outcomes (3 of them inferred with DFT's help), but not the only one that was blocked, Au at bilayer silica. For K on graphene it gave a binding 46% (0.46 eV) stronger, and a height just over 7% lower, than those on graphite, against marks of 25% and 7%. It met our marks on 6 bond lengths in graphene's holes (1.2% off on average; 4 are EXAFS fits of N-doped carbon powders) and on adatoms' sites and magnetism (5 of 6 right, but not Co's site).", "known_errors": "The search can miss a lower path or minimum. A second one, with other random starts and twice the effort, moved 5 of 58 random cases' barriers by over 0.1 eV: one down by 0.4 eV (53%), and four up by 8 to 14%. Another learned potential led DFT to a barrier over 0.1 eV lower in 2 of 27 (by 4 to 5%), and to such a deeper minimum in 1 of 28 (by 7% of its binding). Cells about twice as large moved 10 barriers by 0.05 eV on average (1.5% of their mean, but 45% of the smallest), and their binding energies by up to 7%, though the cases that depend most on the k-mesh weren't among them. In 4 cases VASP, on the same structures, differed by up to 0.02 eV in the barrier (at most 8%) and up to 0.13 eV in the binding energy (29% of that one).", "definitions": "A minimum counts if the guest has pulled none of the sheet's atoms from its place and lies within 3.1 Å of the defect's axis, or else only where no other was found. A landing is the lowest such one that an atom dropped from that side relaxed into, which can lie within the sheet, or at which the proposed paths stopped at over 0.5 Å from the middle on that side, if the way from there has the same top. A barrier is the path's top over that landing, so it leaves out the energy to get away again afterwards. The binding energy is the free atom's and the empty sheet's, less that of the deepest minimum that counts, which needn't lie on the path. A height is over the sheet's middle plane, as that lies about the atom. The solid metal is fcc Pb.", "empty_sheet": {"cell": "B36N35", "unstrained_lattice_constant_A": 2.499, "faces_are_alike": false, "widest_straight_channel_radius_to_the_nuclei_A": 1.39, "buckling_A": 0.49, "cell_moment_muB": {"r²SCAN+rVV10": 1.0, "HSE06+rVV10": 1.0, "rev-vdW-DF2": 1.0, "RPBE": 1.0}, "highest_filled_and_lowest_empty_level_from_the_upper_vacuum_eV": {"r²SCAN+rVV10": [-3.67, -2.22], "HSE06+rVV10": [-3.92, -2.13]}, "about": "This is the lowest form that was found from starts near the plain cut. One whose atoms have hopped to other sites could be lower.", "largest_move_as_the_opening_relaxed_A": 0.35}, "free_atom_moment_muB": {"r²SCAN+rVV10": 2.0, "HSE06+rVV10": 2.0, "rev-vdW-DF2": 2.0, "RPBE": 2.0}, "energies": {"barrier_from_above_eV": {"r²SCAN+rVV10": 6.52, "HSE06+rVV10": 6.54, "rev-vdW-DF2": 6.38, "RPBE": 6.41}, "barrier_from_below_eV": {"r²SCAN+rVV10": 6.52, "HSE06+rVV10": 6.54, "rev-vdW-DF2": 6.38, "RPBE": 6.41}, "binding_energy_eV": {"r²SCAN+rVV10": 2.18, "HSE06+rVV10": 2.32, "rev-vdW-DF2": 2.14, "RPBE": 1.48}, "top_over_the_free_atom_eV": {"r²SCAN+rVV10": 4.35, "HSE06+rVV10": 4.21, "rev-vdW-DF2": 4.24, "RPBE": 4.93}, "deepest_minimum_over_the_solid_metal_eV": {"r²SCAN+rVV10": 0.92}, "top_over_the_solid_metal_eV": {"r²SCAN+rVV10": 7.45}, "deepest_minimum_over_an_adatom_on_the_perfect_sheet_eV": {"r²SCAN+rVV10": -1.65, "HSE06+rVV10": -1.82, "rev-vdW-DF2": -1.65, "RPBE": -1.46}, "top_over_an_adatom_on_the_perfect_sheet_eV": {"r²SCAN+rVV10": 4.87, "HSE06+rVV10": 4.72, "rev-vdW-DF2": 4.73, "RPBE": 4.95}}, "agreement": {"barrier_from_above": "The 4 functionals span 0.16 eV (2% of r²SCAN+rVV10's value), and agree on the sign.", "binding_energy": "The 4 functionals span 0.84 eV (39% of r²SCAN+rVV10's value), and agree on the sign.", "top_over_the_free_atom": "The 4 functionals span 0.72 eV (17% of r²SCAN+rVV10's value), and agree on the sign."}, "rates": {"about": "log₁₀ of the passages a second of an atom at the upper landing, by Arrhenius's law with an assumed, and not calculated, attempt frequency of 10¹³ per second. It leaves out getting away on the far side, and the atom's leaving by easier ways.", "at_100_C": {"r²SCAN+rVV10": -75.1, "HSE06+rVV10": -75.3, "rev-vdW-DF2": -73.2, "RPBE": -73.6, "spread_in_decades": 2.2}, "at_400_C": {"r²SCAN+rVV10": -35.8, "HSE06+rVV10": -36.0, "rev-vdW-DF2": -34.8, "RPBE": -35.0, "spread_in_decades": 1.2}}, "landing_from_above": {"height_A": 2.14, "nearest_neighbours_A": {"B": [2.35, 2.47, 2.47]}, "guest_hirshfeld_moment_muB": 0.47, "guest_bader_charge_e": 0.14, "largest_move_of_a_sheet_atom_A": 0.9, "cell_moment_muB": {"r²SCAN+rVV10": 1.0, "HSE06+rVV10": 1.0, "rev-vdW-DF2": 1.0, "RPBE": 1.0}, "highest_filled_and_lowest_empty_level_from_the_upper_vacuum_eV": {"r²SCAN+rVV10": [-4.45, -3.3], "HSE06+rVV10": [-4.81, -3.17]}}, "landing_from_below": {"height_A": -2.14, "nearest_neighbours_A": {"B": [2.35, 2.47, 2.47]}, "guest_hirshfeld_moment_muB": 0.47, "guest_bader_charge_e": 0.14, "largest_move_of_a_sheet_atom_A": 1.01, "cell_moment_muB": {"r²SCAN+rVV10": 1.0, "HSE06+rVV10": 1.0, "rev-vdW-DF2": 1.0, "RPBE": 1.0}, "highest_filled_and_lowest_empty_level_from_the_upper_vacuum_eV": {"r²SCAN+rVV10": [-4.31, -3.15], "HSE06+rVV10": [-4.69, -3.05]}}, "top_of_the_path": {"height_A": 0.26, "nearest_neighbours_A": {"B": [2.1, 2.13, 2.32], "N": [2.12]}, "guest_hirshfeld_moment_muB": 0.22, "guest_bader_charge_e": 0.47, "sheet_bonds_opened": ["B–N from 1.46 to 3.12 Å"], "largest_move_of_a_sheet_atom_A": 2.15, "cell_moment_muB": {"r²SCAN+rVV10": 1.0, "HSE06+rVV10": 1.0, "rev-vdW-DF2": 1.0, "RPBE": 1.0}, "highest_filled_and_lowest_empty_level_from_the_upper_vacuum_eV": {"r²SCAN+rVV10": [-3.97, -2.63], "HSE06+rVV10": [-4.21, -2.51]}, "energy_of_bending_the_sheet_alone_eV": 8.28}, "path": {"about": "From above to below, in r²SCAN+rVV10. Energies count from the landing from above, and the images' include the smearing's entropy.", "steps": [{"minimum_eV": 0.0, "height_A": 2.14, "nearest_neighbours_A": {"B": [2.35, 2.47, 2.47]}}, {"hop": "climbed", "top_eV": 6.52, "images_height_A": [2.14, 2.22, 2.28, 2.01, 0.26, -1.4, -2.09, -2.12, -2.14], "images_eV": [0.0, 0.33, 0.86, 3.45, 6.52, 4.64, 3.02, 0.1, 0.0], "images_cell_moment_muB": [1.0, 1.0, 1.0, 1.0, 1.0, 1.0, 1.0, 1.0, 1.0]}, {"minimum_eV": 0.0, "height_A": -2.14, "nearest_neighbours_A": {"B": [2.35, 2.47, 2.47]}}], "crosses_this_far_from_the_axis_A": 0.6, "higher_paths_tops_eV": [6.97, 7.83]}, "structures": {"about": "Cartesian positions in Å, from r²SCAN+rVV10, of the guest and of 24 of the sheet's atoms about its way.", "cell": [[14.996, 0.0, 0.0], [-7.498, 12.987, 0.0], [0.0, 0.0, 14.0]], "empty": ["B -1.09 0.70 0.12", "B -2.47 2.87 -0.01", "N -1.21 2.15 -0.03", "B 1.24 -3.60 -0.13", "B 0.00 -1.43 -0.35", "N 1.23 -2.14 -0.17", "B 1.09 0.70 0.12", "N 2.39 0.00 0.14", "B 0.00 2.91 -0.05", "N 1.21 2.15 -0.03", "N 0.00 4.34 -0.08", "B 2.47 -1.44 0.01", "N 3.73 -2.16 0.04", "B 3.68 0.71 0.12", "B 2.47 2.87 -0.01", "N 3.72 2.15 0.07", "N -3.73 -2.16 0.03", "B -3.68 0.71 0.12", "N -2.39 0.00 0.14", "N -3.72 2.15 0.07", "B -1.24 -3.60 -0.13", "N 0.00 -4.33 -0.15", "B -2.47 -1.44 0.00", "N -1.23 -2.14 -0.17"], "landing_from_above": ["Pb 0.02 -0.01 2.48", "B -1.43 0.83 0.83", "B -2.52 2.90 0.07", "N -1.29 2.19 0.35", "B 1.26 -3.62 -0.01", "B 0.06 -1.54 0.54", "N 1.28 -2.18 0.15", "B 1.36 0.71 0.54", "N 2.53 -0.01 0.16", "B -0.02 2.87 0.27", "N 1.24 2.14 0.30", "N 0.00 4.31 0.07", "B 2.53 -1.46 0.09", "N 3.76 -2.17 -0.08", "B 3.76 0.72 0.00", "B 2.49 2.87 0.10", "N 3.74 2.16 0.01", "N -3.74 -2.15 0.08", "B -3.77 0.73 0.08", "N -2.54 0.03 0.35", "N -3.77 2.17 0.01", "B -1.24 -3.59 0.10", "N 0.00 -4.32 0.01", "B -2.50 -1.42 0.27", "N -1.23 -2.14 0.30"], "landing_from_below": ["Pb -0.01 -0.01 -2.48", "B -1.36 0.71 -0.54", "B -2.49 2.87 -0.10", "N -1.24 2.14 -0.30", "B 1.24 -3.59 -0.10", "B -0.06 -1.53 -0.54", "N 1.23 -2.14 -0.30", "B 1.43 0.83 -0.82", "N 2.54 0.03 -0.34", "B 0.02 2.87 -0.27", "N 1.29 2.19 -0.35", "N 0.00 4.31 -0.08", "B 2.50 -1.42 -0.27", "N 3.74 -2.15 -0.07", "B 3.77 0.73 -0.07", "B 2.52 2.90 -0.07", "N 3.77 2.17 -0.01", "N -3.76 -2.17 0.08", "B -3.76 0.72 0.01", "N -2.53 -0.01 -0.16", "N -3.75 2.16 -0.01", "B -1.26 -3.62 0.00", "N 0.00 -4.32 -0.01", "B -2.53 -1.46 -0.09", "N -1.28 -2.18 -0.16"], "top_of_the_path": ["Pb 0.46 0.38 0.02", "B -1.45 0.95 0.65", "B -2.61 3.00 0.80", "N -1.36 2.33 1.00", "B 1.29 -3.72 -0.68", "B 0.20 -1.70 -0.32", "N 1.34 -2.30 -0.93", "B 1.70 0.57 -1.94", "N 2.77 -0.11 -1.32", "B -0.04 3.00 0.80", "N 1.20 2.28 0.63", "N -0.03 4.42 0.65", "B 2.62 -1.55 -0.97", "N 3.82 -2.23 -0.62", "B 3.80 0.69 -0.62", "B 2.43 2.86 0.18", "N 3.65 2.11 -0.23", "N -3.69 -2.13 0.14", "B -3.82 0.76 0.53", "N -2.56 0.05 0.52", "N -3.83 2.21 0.64", "B -1.23 -3.62 -0.26", "N 0.01 -4.36 -0.45", "B -2.43 -1.39 0.18", "N -1.17 -2.15 -0.13"]}, "run_times": ["relaxation with r²SCAN+rVV10 in our DFT code (2 atoms): 4 s on 8 vCPUs (AMD EPYC).", "starting structures, relaxed by the learned potential PET-MAD-S 1.6 (71 atoms): 65 s on 4 vCPUs (AMD EPYC).", "r²SCAN+rVV10 relaxations in our DFT code, with searches for lower electronic states, 20 runs (71 to 72 atoms): 57 to 183 s each on 16 vCPUs (AMD EPYC).", "a search for resting places and paths, by the learned potential PET-MAD-S 1.6 (72 atoms): 663 s on 8 vCPUs (AMD EPYC).", "r²SCAN+rVV10 climbing elastic band in our DFT code, with a search for lower electronic states at its top, 3 runs (72 atoms): 600 to 795 s each on 16 vCPUs (AMD EPYC).", "single points in our DFT code, with searches for lower electronic states, by r²SCAN+rVV10, rev-vdW-DF2, RPBE, 5 runs (1 to 72 atoms): 79 to 259 s each on 16 vCPUs (AMD EPYC).", "HSE06+rVV10 single point in our DFT code, started from r²SCAN+rVV10's, with searches for lower electronic states, 5 runs (1 to 72 atoms): 15 to 31 s each on one H200.", "single points in our DFT code, with searches for lower electronic states, by r²SCAN+rVV10 (71 atoms): 53 s on 16 vCPUs (AMD EPYC).", "r²SCAN+rVV10 relaxation of the solid metal in our DFT code (1 atoms): 18 s on 8 vCPUs (AMD EPYC)."]}